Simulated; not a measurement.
{"material": "amorphous Mg₂Pr₂O₅ on GaN", "family": "amorphous insulators on GaN and silicon carbide", "design": {"channel": "GaN", "host": "Pr", "guest": "Mg", "share": 0.5, "nitrogen": 0}, "what": "one periodic stack of amorphous Mg₂Pr₂O₅ and GaN(0001), with two interfaces", "formula": "Ga120Mg24Pr24H18N120O69", "method": "Quenched from the melt with the learned potential PET-MAD, and partly relaxed in r²SCAN (our DFT code) with the channel's inner planes held. The barriers use this stack's line-up, HSE06 edges for the channel, and dielectric-dependent PBE0 edges for the vibrating glass. The channel is two mirrored halves, whose backs are capped with hydrogen and face each other across a gap.", "check_against_measurements": {"summary": "Barriers for holes were compared with 18 photoemission values from three groups, mostly of simple oxides on GaN. A change of insulator within one group's values was 0.63 eV off, against 1.03 eV for predicting no change, but among the metal oxides alone it was hardly better than predicting no change. Barriers for electrons failed the same check (1.6 eV off, no better than no change), and oxynitrides, the interface's own dipole and the other properties are unchecked.", "properties": {"barrier for holes": {"bar": "missed, with an error in a change of 0.63 eV, where 0.5 was allowed and predicting no change gives 1.03", "least_change_taken_as_resolved": "0.65 eV"}}, "failed": {"barrier for electrons": "an error in a change of 1.63 eV, against a bar of 0.50 and 1.60 for predicting no change"}}, "known_limit": "Against 12 measured cases on GaN and SiC, ten of this method's conduction edges were within about 0.8 eV, as often high as low. MgO's was about 3 eV too low, and that of an oxide of Al and Ti 1.5 eV too high. So a change in the barrier for electrons between insulators was no better than predicting none. Where our DFT code holds a lanthanide's 4f shell in the core, it uses pslibrary's PAW files with an added f projector. That projector was set by agreement with VASP, so a repeat in VASP isn't wholly independent.", "caveats": ["The learned potential treated Pr as La. DFT has Pr with its 4f shell in the core, so the edges leave out any 4f levels.", "By our own rule, a cell is partly crystallised if its cations' strongest Bragg peak is over half a perfect crystal's. Glassy ones have 0.15 to 0.4 of it, and some lie between.", "The hybrid's gaps of these glasses can miss those of real films by about 2 eV either way. Silica's is 9.9 eV against a measured 8.9 (Afanas'ev and Stesmans, 2000), and MgO's barriers on GaN are 2.3 eV for holes and 0.1 for electrons, against a measured 1.2 and 2.8 (Supardan and colleagues, 2019)."], "against_photoemission": "This very pair wasn't compared. In the check's MgO on GaN, the insulator's conduction edge over the channel's valence edge is 2.91 eV below one group's measured value, and the barrier for holes is 1.12 eV above one group's measured value. This design may miss by another amount.", "quench_ps": 13.8, "partly_crystallised": false, "strongest_bragg_peak_of_the_cations": 0.285, "barriers_ev": {"electrons": 0.849, "holes": 1.158}, "r2scan_gap_at_one_k_point_ev": 2.416, "largest_force_left_ev_angstrom": 0.081, "structure_from_learned_potential": {"lattice_angstrom": [[9.567, 5.524, 0.0], [-9.567, 5.524, 0.0], [0.0, 0.0, 47.574]], "sites_fractional": [["Ga", 0.0016, 0.4962, 0.5905], ["Ga", 0.1675, 0.829, 0.5902], ["Ga", 0.993, 0.9884, 0.5876], ["Ga", 0.168, 0.3306, 0.5889], ["Ga", 0.3349, 0.6667, 0.5883], ["Ga", 0.334, 0.1621, 0.5898], ["Ga", 0.5112, 0.4985, 0.5887], ["Ga", 0.6648, 0.8315, 0.5907], ["Ga", 0.4957, 0.9963, 0.5915], ["Ga", 0.6684, 0.3254, 0.5908], ["Ga", 0.8356, 0.6587, 0.5871], ["Ga", 0.8341, 0.1607, 0.5904], ["N", 0.1653, 0.6621, 0.5762], ["N", 0.3317, 0.9964, 0.5764], ["N", 0.1659, 0.1624, 0.5767], ["N", 0.3388, 0.4963, 0.577], ["N", 0.5003, 0.8335, 0.5763], ["N", 0.5022, 0.328, 0.5765], ["N", 0.6706, 0.6671, 0.5759], ["N", 0.8303, 0.9952, 0.5757], ["N", 0.6662, 0.1596, 0.5771], ["N", 0.8338, 0.4904, 0.5758], ["N", 0.0014, 0.8261, 0.575], ["N", 0.0013, 0.33, 0.5768], ["Ga", 0.1659, 0.6661, 0.5352], ["Ga", 0.3333, 0.9992, 0.5354], ["Ga", 0.1669, 0.1662, 0.5353], ["Ga", 0.3342, 0.4995, 0.5353], ["Ga", 0.5007, 0.8343, 0.5354], ["Ga", 0.5005, 0.3323, 0.5353], ["Ga", 0.6672, 0.6676, 0.5349], ["Ga", 0.8324, 0.9995, 0.535], ["Ga", 0.6663, 0.1654, 0.5358], ["Ga", 0.8334, 0.498, 0.535], ["Ga", 0.0008, 0.8325, 0.5345], ["Ga", 0.9997, 0.3329, 0.5354], ["N", 0.0, 0.5, 0.5217], ["N", 0.1667, 0.8333, 0.5217], ["N", 0.0, 0.0, 0.5217], ["N", 0.1667, 0.3333, 0.5217], ["N", 0.3333, 0.6667, 0.5217], ["N", 0.3333, 0.1667, 0.5217], ["N", 0.5, 0.5, 0.5217], ["N", 0.6667, 0.8333, 0.5217], ["N", 0.5, 0.0, 0.5217], ["N", 0.6667, 0.3333, 0.5217], ["N", 0.8333, 0.6667, 0.5217], ["N", 0.8333, 0.1667, 0.5217], ["Ga", 0.0, 0.5, 0.4806], ["Ga", 0.1667, 0.8333, 0.4806], ["Ga", 0.0, 0.0, 0.4806], ["Ga", 0.1667, 0.3333, 0.4806], ["Ga", 0.3333, 0.6667, 0.4806], ["Ga", 0.3333, 0.1667, 0.4806], ["Ga", 0.5, 0.5, 0.4806], ["Ga", 0.6667, 0.8333, 0.4806], ["Ga", 0.5, 0.0, 0.4806], ["Ga", 0.6667, 0.3333, 0.4806], ["Ga", 0.8333, 0.6667, 0.4806], ["Ga", 0.8333, 0.1667, 0.4806], ["N", 0.1667, 0.6667, 0.4671], ["N", 0.3333, 1.0, 0.4671], ["N", 0.1667, 0.1667, 0.4671], ["N", 0.3333, 0.5, 0.4671], ["N", 0.5, 0.8333, 0.4671], ["N", 0.5, 0.3333, 0.4671], ["N", 0.6667, 0.6667, 0.4671], ["N", 0.8333, 1.0, 0.4671], ["N", 0.6667, 0.1667, 0.4671], ["N", 0.8333, 0.5, 0.4671], ["N", 0.0, 0.8333, 0.4671], ["N", 1.0, 0.3333, 0.4671], ["Ga", 0.1667, 0.6667, 0.426], ["Ga", 0.3333, 1.0, 0.426], ["Ga", 0.1667, 0.1667, 0.426], ["Ga", 0.3333, 0.5, 0.426], ["Ga", 0.5, 0.8333, 0.426], ["Ga", 0.5, 0.3333, 0.426], ["Ga", 0.6667, 0.6667, 0.426], ["Ga", 0.8333, 1.0, 0.426], ["Ga", 0.6667, 0.1667, 0.426], ["Ga", 0.8333, 0.5, 0.426], ["Ga", 0.0, 0.8333, 0.426], ["Ga", 1.0, 0.3333, 0.426], ["N", 0.0, 0.5, 0.4125], ["N", 0.1667, 0.8333, 0.4125], ["N", 0.0, 0.0, 0.4125], ["N", 0.1667, 0.3333, 0.4125], ["N", 0.3333, 0.6667, 0.4125], ["N", 0.3333, 0.1667, 0.4125], ["N", 0.5, 0.5, 0.4125], ["N", 0.6667, 0.8333, 0.4125], ["N", 0.5, 0.0, 0.4125], ["N", 0.6667, 0.3333, 0.4125], ["N", 0.8333, 0.6667, 0.4125], ["N", 0.8333, 0.1667, 0.4125], ["Ga", 0.0, 0.5, 0.3714], ["Ga", 0.1667, 0.8333, 0.3714], ["Ga", 0.0, 0.0, 0.3714], ["Ga", 0.1667, 0.3333, 0.3714], ["Ga", 0.3333, 0.6667, 0.3714], ["Ga", 0.3333, 0.1667, 0.3714], ["Ga", 0.5, 0.5, 0.3714], ["Ga", 0.6667, 0.8333, 0.3714], ["Ga", 0.5, 0.0, 0.3714], ["Ga", 0.6667, 0.3333, 0.3714], ["Ga", 0.8333, 0.6667, 0.3714], ["Ga", 0.8333, 0.1667, 0.3714], ["N", 0.1667, 0.6667, 0.3579], ["N", 0.3333, 1.0, 0.3579], ["N", 0.1667, 0.1667, 0.3579], ["N", 0.3333, 0.5, 0.3579], ["N", 0.5, 0.8333, 0.3579], ["N", 0.5, 0.3333, 0.3579], ["N", 0.6667, 0.6667, 0.3579], ["N", 0.8333, 1.0, 0.3579], ["N", 0.6667, 0.1667, 0.3579], ["N", 0.8333, 0.5, 0.3579], ["N", 0.0, 0.8333, 0.3579], ["N", 1.0, 0.3333, 0.3579], ["H", 0.3333, 1.0, 0.3365], ["H", 0.1667, 0.1667, 0.3365], ["H", 0.3333, 0.5, 0.3365], ["H", 0.5, 0.8333, 0.3365], ["H", 0.6667, 0.6667, 0.3365], ["H", 0.6667, 0.1667, 0.3365], ["H", 0.8333, 0.5, 0.3365], ["H", 0.0, 0.8333, 0.3365], ["H", 1.0, 0.3333, 0.3365], ["Ga", 0.9945, 0.5003, 0.9988], ["Ga", 0.17, 0.8336, 0.0102], ["Ga", 0.001, 0.0079, 0.9987], ["Ga", 0.1696, 0.3381, 0.0007], ["Ga", 0.3354, 0.6712, 0.0007], ["Ga", 0.3262, 0.1612, 0.9988], ["Ga", 0.5082, 0.5013, 0.0009], ["Ga", 0.6675, 0.8391, 0.0005], ["Ga", 0.4979, 0.9978, 0.9977], ["Ga", 0.6587, 0.3298, 0.0002], ["Ga", 0.8351, 0.6676, 0.9983], ["Ga", 0.8377, 0.1722, 0.0], ["N", 0.164, 0.6635, 0.0144], ["N", 0.3366, 0.0016, 0.0144], ["N", 0.1656, 0.1685, 0.0137], ["N", 0.3394, 0.5044, 0.0136], ["N", 0.5005, 0.8372, 0.0139], ["N", 0.4924, 0.328, 0.0137], ["N", 0.6727, 0.672, 0.0135], ["N", 0.8362, 0.004, 0.0138], ["N", 0.6651, 0.1651, 0.013], ["N", 0.8276, 0.4994, 0.013], ["N", 0.0021, 0.8373, 0.0122], ["N", 0.0028, 0.3395, 0.0135], ["Ga", 0.1663, 0.6631, 0.0559], ["Ga", 0.3374, 0.0036, 0.0557], ["Ga", 0.1667, 0.167, 0.0544], ["Ga", 0.3345, 0.5002, 0.0545], ["Ga", 0.5004, 0.8345, 0.0546], ["Ga", 0.4991, 0.3327, 0.0546], ["Ga", 0.6673, 0.6675, 0.0544], ["Ga", 0.8337, 0.0009, 0.0545], ["Ga", 0.6666, 0.1662, 0.054], ["Ga", 0.8324, 0.4997, 0.0541], ["Ga", 0.997, 0.8338, 0.0551], ["Ga", 0.0003, 0.3339, 0.0544], ["N", 0.0, 0.5, 0.068], ["N", 0.1667, 0.8333, 0.068], ["N", 0.0, 0.0, 0.068], ["N", 0.1667, 0.3333, 0.068], ["N", 0.3333, 0.6667, 0.068], ["N", 0.3333, 0.1667, 0.068], ["N", 0.5, 0.5, 0.068], ["N", 0.6667, 0.8333, 0.068], ["N", 0.5, 0.0, 0.068], ["N", 0.6667, 0.3333, 0.068], ["N", 0.8333, 0.6667, 0.068], ["N", 0.8333, 0.1667, 0.068], ["Ga", 0.0, 0.5, 0.1092], ["Ga", 0.1667, 0.8333, 0.1092], ["Ga", 0.0, 0.0, 0.1092], ["Ga", 0.1667, 0.3333, 0.1092], ["Ga", 0.3333, 0.6667, 0.1092], ["Ga", 0.3333, 0.1667, 0.1092], ["Ga", 0.5, 0.5, 0.1092], ["Ga", 0.6667, 0.8333, 0.1092], ["Ga", 0.5, 0.0, 0.1092], ["Ga", 0.6667, 0.3333, 0.1092], ["Ga", 0.8333, 0.6667, 0.1092], ["Ga", 0.8333, 0.1667, 0.1092], ["N", 0.1667, 0.6667, 0.1226], ["N", 0.3333, 1.0, 0.1226], ["N", 0.1667, 0.1667, 0.1226], ["N", 0.3333, 0.5, 0.1226], ["N", 0.5, 0.8333, 0.1226], ["N", 0.5, 0.3333, 0.1226], ["N", 0.6667, 0.6667, 0.1226], ["N", 0.8333, 1.0, 0.1226], ["N", 0.6667, 0.1667, 0.1226], ["N", 0.8333, 0.5, 0.1226], ["N", 0.0, 0.8333, 0.1226], ["N", 1.0, 0.3333, 0.1226], ["Ga", 0.1667, 0.6667, 0.1638], ["Ga", 0.3333, 1.0, 0.1638], ["Ga", 0.1667, 0.1667, 0.1638], ["Ga", 0.3333, 0.5, 0.1638], ["Ga", 0.5, 0.8333, 0.1638], ["Ga", 0.5, 0.3333, 0.1638], ["Ga", 0.6667, 0.6667, 0.1638], ["Ga", 0.8333, 1.0, 0.1638], ["Ga", 0.6667, 0.1667, 0.1638], ["Ga", 0.8333, 0.5, 0.1638], ["Ga", 0.0, 0.8333, 0.1638], ["Ga", 1.0, 0.3333, 0.1638], ["N", 0.0, 0.5, 0.1772], ["N", 0.1667, 0.8333, 0.1772], ["N", 0.0, 0.0, 0.1772], ["N", 0.1667, 0.3333, 0.1772], ["N", 0.3333, 0.6667, 0.1772], ["N", 0.3333, 0.1667, 0.1772], ["N", 0.5, 0.5, 0.1772], ["N", 0.6667, 0.8333, 0.1772], ["N", 0.5, 0.0, 0.1772], ["N", 0.6667, 0.3333, 0.1772], ["N", 0.8333, 0.6667, 0.1772], ["N", 0.8333, 0.1667, 0.1772], ["Ga", 0.0, 0.5, 0.2184], ["Ga", 0.1667, 0.8333, 0.2184], ["Ga", 0.0, 0.0, 0.2184], ["Ga", 0.1667, 0.3333, 0.2184], ["Ga", 0.3333, 0.6667, 0.2184], ["Ga", 0.3333, 0.1667, 0.2184], ["Ga", 0.5, 0.5, 0.2184], ["Ga", 0.6667, 0.8333, 0.2184], ["Ga", 0.5, 0.0, 0.2184], ["Ga", 0.6667, 0.3333, 0.2184], ["Ga", 0.8333, 0.6667, 0.2184], ["Ga", 0.8333, 0.1667, 0.2184], ["N", 0.1667, 0.6667, 0.2318], ["N", 0.3333, 1.0, 0.2318], ["N", 0.1667, 0.1667, 0.2318], ["N", 0.3333, 0.5, 0.2318], ["N", 0.5, 0.8333, 0.2318], ["N", 0.5, 0.3333, 0.2318], ["N", 0.6667, 0.6667, 0.2318], ["N", 0.8333, 1.0, 0.2318], ["N", 0.6667, 0.1667, 0.2318], ["N", 0.8333, 0.5, 0.2318], ["N", 0.0, 0.8333, 0.2318], ["N", 1.0, 0.3333, 0.2318], ["H", 0.3333, 1.0, 0.2533], ["H", 0.1667, 0.1667, 0.2533], ["H", 0.3333, 0.5, 0.2533], ["H", 0.5, 0.8333, 0.2533], ["H", 0.6667, 0.6667, 0.2533], ["H", 0.6667, 0.1667, 0.2533], ["H", 0.8333, 0.5, 0.2533], ["H", 0.0, 0.8333, 0.2533], ["H", 1.0, 0.3333, 0.2533], ["Pr", 0.7941, 0.082, 0.8164], ["O", 0.255, 0.3923, 0.8001], ["O", 0.0047, 0.0165, 0.9594], ["O", 0.5297, 0.5031, 0.629], ["Mg", 0.7074, 0.7426, 0.8117], ["Mg", 0.5085, 0.1759, 0.7131], ["O", 0.7669, 0.8586, 0.7778], ["O", 0.489, 0.0004, 0.9587], ["Pr", 0.8022, 0.8375, 0.8764], ["O", 0.3299, 0.1682, 0.6295], ["O", 0.8104, 0.7001, 0.8382], ["O", 0.993, 0.7464, 0.7381], ["Pr", 0.6564, 0.0076, 0.6566], ["O", 0.3904, 0.1378, 0.7822], ["Mg", 0.4128, 0.4254, 0.8249], ["O", 0.886, 0.2981, 0.8372], ["O", 0.1194, 0.763, 0.6845], ["O", 0.8442, 0.1585, 0.6292], ["O", 0.9938, 0.9724, 0.6254], ["Mg", 0.841, 0.0186, 0.9443], ["O", 0.3202, 0.0165, 0.7195], ["O", 0.9828, 0.5189, 0.9611], ["O", 0.949, 0.9747, 0.7322], ["O", 0.3005, 0.3954, 0.8578], ["Pr", 0.7861, 0.4634, 0.9272], ["O", 0.2761, 0.0449, 0.8497], ["O", 0.3268, 0.6488, 0.6262], ["Mg", 0.9987, 0.3155, 0.6457], ["O", 0.1216, 0.5365, 0.7876], ["Mg", 0.9221, 0.956, 0.6908], ["Pr", 0.1981, 0.8259, 0.8717], ["O", 0.1842, 0.7504, 0.9179], ["O", 0.1623, 0.8219, 0.6293], ["O", 0.6348, 0.6996, 0.909], ["Pr", 0.4142, 0.6785, 0.7838], ["O", 0.5462, 0.0368, 0.8168], ["Pr", 0.4981, 0.3666, 0.7704], ["Mg", 0.1704, 0.194, 0.9407], ["O", 0.6643, 0.1493, 0.6999], ["O", 0.3318, 0.6673, 0.9628], ["O", 0.8371, 0.6447, 0.6257], ["O", 0.7244, 0.9203, 0.6957], ["O", 0.1186, 0.0923, 0.6776], ["Pr", 0.088, 0.8557, 0.9423], ["Mg", 0.8274, 0.4822, 0.6447], ["Mg", 0.6403, 0.4642, 0.7062], ["O", 0.5012, 0.8853, 0.755], ["O", 0.5401, 0.3486, 0.8232], ["Mg", 0.829, 0.7701, 0.7473], ["O", 0.9418, 0.441, 0.8966], ["O", 0.0511, 0.6323, 0.84], ["O", 0.0446, 0.9076, 0.8979], ["O", 0.174, 0.3301, 0.6299], ["O", 0.2699, 0.2668, 0.7438], ["O", 0.3374, 0.243, 0.9124], ["Mg", 0.1523, 0.71, 0.8044], ["Pr", 0.1201, 0.4926, 0.9282], ["Pr", 0.1913, 0.6233, 0.6622], ["Pr", 0.3098, 0.9781, 0.6633], ["Mg", 0.4388, 0.9887, 0.7804], ["O", 0.4225, 0.8692, 0.8795], ["Pr", 0.7479, 0.0008, 0.742], ["O", 0.0511, 0.2235, 0.9093], ["O", 0.8502, 0.6886, 0.9589], ["Pr", 0.1331, 0.4667, 0.8362], ["O", 0.2367, 0.8514, 0.7757], ["O", 0.9943, 0.4805, 0.6303], ["Pr", 0.5078, 0.7037, 0.7066], ["O", 0.3916, 0.8172, 0.6867], ["O", 0.6659, 0.3238, 0.6295], ["Mg", 0.4391, 0.143, 0.825], ["Mg", 0.5054, 0.3235, 0.6445], ["O", 0.8138, 0.4957, 0.6868], ["Pr", 0.4727, 0.4719, 0.8935], ["Mg", 0.1443, 0.1413, 0.6379], ["Mg", 0.9894, 0.8129, 0.6425], ["O", 0.533, 0.5171, 0.962], ["O", 0.6277, 0.3039, 0.9622], ["Mg", 0.4525, 0.1863, 0.9369], ["O", 0.365, 0.5284, 0.6772], ["O", 0.6502, 0.6191, 0.7282], ["Mg", 0.3609, 0.5033, 0.6371], ["O", 0.3482, 0.5612, 0.9144], ["O", 0.4749, 0.3058, 0.6861], ["Pr", 0.1606, 0.1471, 0.8737], ["O", 0.6327, 0.3371, 0.7367], ["O", 0.3241, 0.7179, 0.8238], ["O", 0.1937, 0.3537, 0.9624], ["O", 0.6769, 0.8522, 0.9621], ["Pr", 0.7948, 0.4911, 0.8456], ["O", 0.0377, 0.363, 0.6867], ["O", 0.7029, 0.5049, 0.8859], ["Pr", 0.2496, 0.3057, 0.6968], ["Mg", 0.6691, 0.1568, 0.9492], ["Pr", 0.8452, 0.3391, 0.7158], ["Mg", 0.9332, 0.6927, 0.6989], ["Pr", 0.1297, 0.3721, 0.7617], ["O", 0.6574, 0.8247, 0.6294], ["Mg", 0.4883, 0.8697, 0.8425], ["O", 0.2842, 0.1087, 0.9616], ["O", 0.6553, 0.2236, 0.9127], ["Pr", 0.2368, 0.773, 0.7299], ["Pr", 0.8434, 0.1992, 0.888], ["Pr", 0.4831, 0.8226, 0.9227], ["O", 0.6556, 0.8555, 0.8364], ["Mg", 0.6831, 0.6936, 0.9476], ["O", 0.883, 0.2227, 0.7585], ["O", 0.5385, 0.577, 0.7983], ["O", 0.7407, 0.9833, 0.9084], ["O", 0.9288, 0.0722, 0.853], ["Mg", 0.7051, 0.6911, 0.6432], ["O", 0.8558, 0.7744, 0.6738], ["O", 0.4746, 0.9945, 0.6303], ["Mg", 0.3677, 0.5184, 0.9536], ["O", 0.3058, 0.5862, 0.7381], ["O", 0.8405, 0.1773, 0.9616], ["Pr", 0.1677, 0.0164, 0.7532]]}, "structure_after_r2scan": {"lattice_angstrom": [[9.567, 5.524, 0.0], [-9.567, 5.524, 0.0], [0.0, 0.0, 47.574]], "sites_fractional": [["Ga", 0.001, 0.499, 0.5906], ["Ga", 0.167, 0.8311, 0.5906], ["Ga", 0.9939, 0.9908, 0.5879], ["Ga", 0.1681, 0.3335, 0.5891], ["Ga", 0.3337, 0.6694, 0.5885], ["Ga", 0.3329, 0.1638, 0.5903], ["Ga", 0.5102, 0.5009, 0.589], ["Ga", 0.6643, 0.834, 0.5907], ["Ga", 0.4955, 0.9987, 0.5916], ["Ga", 0.6675, 0.3279, 0.5909], ["Ga", 0.8355, 0.6623, 0.5875], ["Ga", 0.8332, 0.1627, 0.5908], ["N", 0.1645, 0.6645, 0.5761], ["N", 0.3315, 0.9986, 0.5766], ["N", 0.166, 0.165, 0.5768], ["N", 0.3384, 0.4992, 0.577], ["N", 0.4998, 0.8357, 0.5764], ["N", 0.5009, 0.33, 0.5767], ["N", 0.6702, 0.6694, 0.576], ["N", 0.8307, 0.9977, 0.5759], ["N", 0.666, 0.1621, 0.5772], ["N", 0.8333, 0.4936, 0.5761], ["N", 0.0017, 0.8285, 0.5751], ["N", 0.0007, 0.332, 0.577], ["Ga", 0.1657, 0.6665, 0.5353], ["Ga", 0.3332, 0.9996, 0.5356], ["Ga", 0.167, 0.1666, 0.5354], ["Ga", 0.3342, 0.4999, 0.5354], ["Ga", 0.5006, 0.8346, 0.5355], ["Ga", 0.5003, 0.3326, 0.5355], ["Ga", 0.6673, 0.6679, 0.5351], ["Ga", 0.8324, 0.9998, 0.5353], ["Ga", 0.6663, 0.1657, 0.536], ["Ga", 0.8333, 0.4985, 0.5352], ["Ga", 0.0008, 0.8327, 0.5347], ["Ga", 0.9996, 0.3331, 0.5356], ["N", 0.0, 0.5, 0.5217], ["N", 0.1667, 0.8333, 0.5217], ["N", 0.0, 0.0, 0.5217], ["N", 0.1667, 0.3333, 0.5217], ["N", 0.3333, 0.6667, 0.5217], ["N", 0.3333, 0.1667, 0.5217], ["N", 0.5, 0.5, 0.5217], ["N", 0.6667, 0.8333, 0.5217], ["N", 0.5, 0.0, 0.5217], ["N", 0.6667, 0.3333, 0.5217], ["N", 0.8333, 0.6667, 0.5217], ["N", 0.8333, 0.1667, 0.5217], ["Ga", 0.0, 0.5, 0.4806], ["Ga", 0.1667, 0.8333, 0.4806], ["Ga", 0.0, 0.0, 0.4806], ["Ga", 0.1667, 0.3333, 0.4806], ["Ga", 0.3333, 0.6667, 0.4806], ["Ga", 0.3333, 0.1667, 0.4806], ["Ga", 0.5, 0.5, 0.4806], ["Ga", 0.6667, 0.8333, 0.4806], ["Ga", 0.5, 0.0, 0.4806], ["Ga", 0.6667, 0.3333, 0.4806], ["Ga", 0.8333, 0.6667, 0.4806], ["Ga", 0.8333, 0.1667, 0.4806], ["N", 0.1667, 0.6667, 0.4671], ["N", 0.3333, 1.0, 0.4671], ["N", 0.1667, 0.1667, 0.4671], ["N", 0.3333, 0.5, 0.4671], ["N", 0.5, 0.8333, 0.4671], ["N", 0.5, 0.3333, 0.4671], ["N", 0.6667, 0.6667, 0.4671], ["N", 0.8333, 1.0, 0.4671], ["N", 0.6667, 0.1667, 0.4671], ["N", 0.8333, 0.5, 0.4671], ["N", 0.0, 0.8333, 0.4671], ["N", 1.0, 0.3333, 0.4671], ["Ga", 0.1667, 0.6667, 0.426], ["Ga", 0.3333, 1.0, 0.426], ["Ga", 0.1667, 0.1667, 0.426], ["Ga", 0.3333, 0.5, 0.426], ["Ga", 0.5, 0.8333, 0.426], ["Ga", 0.5, 0.3333, 0.426], ["Ga", 0.6667, 0.6667, 0.426], ["Ga", 0.8333, 1.0, 0.426], ["Ga", 0.6667, 0.1667, 0.426], ["Ga", 0.8333, 0.5, 0.426], ["Ga", 0.0, 0.8333, 0.426], ["Ga", 1.0, 0.3333, 0.426], ["N", 0.0, 0.5, 0.4125], ["N", 0.1667, 0.8333, 0.4125], ["N", 0.0, 0.0, 0.4125], ["N", 0.1667, 0.3333, 0.4125], ["N", 0.3333, 0.6667, 0.4125], ["N", 0.3333, 0.1667, 0.4125], ["N", 0.5, 0.5, 0.4125], ["N", 0.6667, 0.8333, 0.4125], ["N", 0.5, 0.0, 0.4125], ["N", 0.6667, 0.3333, 0.4125], ["N", 0.8333, 0.6667, 0.4125], ["N", 0.8333, 0.1667, 0.4125], ["Ga", 0.0, 0.5, 0.3714], ["Ga", 0.1667, 0.8333, 0.3714], ["Ga", 0.0, 0.0, 0.3714], ["Ga", 0.1667, 0.3333, 0.3714], ["Ga", 0.3333, 0.6667, 0.3714], ["Ga", 0.3333, 0.1667, 0.3714], ["Ga", 0.5, 0.5, 0.3714], ["Ga", 0.6667, 0.8333, 0.3714], ["Ga", 0.5, 0.0, 0.3714], ["Ga", 0.6667, 0.3333, 0.3714], ["Ga", 0.8333, 0.6667, 0.3714], ["Ga", 0.8333, 0.1667, 0.3714], ["N", 0.1667, 0.6667, 0.3579], ["N", 0.3333, 1.0, 0.3579], ["N", 0.1667, 0.1667, 0.3579], ["N", 0.3333, 0.5, 0.3579], ["N", 0.5, 0.8333, 0.3579], ["N", 0.5, 0.3333, 0.3579], ["N", 0.6667, 0.6667, 0.3579], ["N", 0.8333, 1.0, 0.3579], ["N", 0.6667, 0.1667, 0.3579], ["N", 0.8333, 0.5, 0.3579], ["N", 0.0, 0.8333, 0.3579], ["N", 1.0, 0.3333, 0.3579], ["H", 0.3333, 1.0, 0.3365], ["H", 0.1667, 0.1667, 0.3365], ["H", 0.3333, 0.5, 0.3365], ["H", 0.5, 0.8333, 0.3365], ["H", 0.6667, 0.6667, 0.3365], ["H", 0.6667, 0.1667, 0.3365], ["H", 0.8333, 0.5, 0.3365], ["H", 0.0, 0.8333, 0.3365], ["H", 1.0, 0.3333, 0.3365], ["Ga", 0.993, 0.5, 0.9986], ["Ga", 0.1691, 0.8347, 0.0091], ["Ga", 0.9994, 0.011, 0.9983], ["Ga", 0.1681, 0.3404, 0.0003], ["Ga", 0.3342, 0.6734, 0.0003], ["Ga", 0.3247, 0.1616, 0.998], ["Ga", 0.5067, 0.5021, 0.0002], ["Ga", 0.6661, 0.8393, 0.0003], ["Ga", 0.4984, 0.9985, 0.9973], ["Ga", 0.6575, 0.3306, 0.9998], ["Ga", 0.8339, 0.6687, 0.9978], ["Ga", 0.8346, 0.1735, 0.9999], ["N", 0.1624, 0.6644, 0.0142], ["N", 0.3359, 0.0027, 0.0138], ["N", 0.1654, 0.1706, 0.0133], ["N", 0.3389, 0.5063, 0.0133], ["N", 0.4997, 0.8377, 0.0139], ["N", 0.4909, 0.329, 0.0132], ["N", 0.6716, 0.6722, 0.0132], ["N", 0.8345, 0.0053, 0.0137], ["N", 0.6632, 0.1665, 0.0132], ["N", 0.8267, 0.5008, 0.0128], ["N", 0.0011, 0.8392, 0.0116], ["N", 0.0012, 0.3396, 0.0135], ["Ga", 0.1661, 0.6634, 0.0554], ["Ga", 0.3374, 0.0037, 0.0551], ["Ga", 0.1668, 0.1675, 0.054], ["Ga", 0.3345, 0.5006, 0.0541], ["Ga", 0.5004, 0.8346, 0.0544], ["Ga", 0.4986, 0.3328, 0.0541], ["Ga", 0.6672, 0.6674, 0.0541], ["Ga", 0.8334, 0.0011, 0.0543], ["Ga", 0.6662, 0.1664, 0.0539], ["Ga", 0.832, 0.4998, 0.0538], ["Ga", 0.997, 0.8341, 0.0547], ["Ga", 0.0, 0.3338, 0.0542], ["N", 0.0, 0.5, 0.068], ["N", 0.1667, 0.8333, 0.068], ["N", 0.0, 0.0, 0.068], ["N", 0.1667, 0.3333, 0.068], ["N", 0.3333, 0.6667, 0.068], ["N", 0.3333, 0.1667, 0.068], ["N", 0.5, 0.5, 0.068], ["N", 0.6667, 0.8333, 0.068], ["N", 0.5, 0.0, 0.068], ["N", 0.6667, 0.3333, 0.068], ["N", 0.8333, 0.6667, 0.068], ["N", 0.8333, 0.1667, 0.068], ["Ga", 0.0, 0.5, 0.1092], ["Ga", 0.1667, 0.8333, 0.1092], ["Ga", 0.0, 0.0, 0.1092], ["Ga", 0.1667, 0.3333, 0.1092], ["Ga", 0.3333, 0.6667, 0.1092], ["Ga", 0.3333, 0.1667, 0.1092], ["Ga", 0.5, 0.5, 0.1092], ["Ga", 0.6667, 0.8333, 0.1092], ["Ga", 0.5, 0.0, 0.1092], ["Ga", 0.6667, 0.3333, 0.1092], ["Ga", 0.8333, 0.6667, 0.1092], ["Ga", 0.8333, 0.1667, 0.1092], ["N", 0.1667, 0.6667, 0.1226], ["N", 0.3333, 1.0, 0.1226], ["N", 0.1667, 0.1667, 0.1226], ["N", 0.3333, 0.5, 0.1226], ["N", 0.5, 0.8333, 0.1226], ["N", 0.5, 0.3333, 0.1226], ["N", 0.6667, 0.6667, 0.1226], ["N", 0.8333, 1.0, 0.1226], ["N", 0.6667, 0.1667, 0.1226], ["N", 0.8333, 0.5, 0.1226], ["N", 0.0, 0.8333, 0.1226], ["N", 1.0, 0.3333, 0.1226], ["Ga", 0.1667, 0.6667, 0.1638], ["Ga", 0.3333, 1.0, 0.1638], ["Ga", 0.1667, 0.1667, 0.1638], ["Ga", 0.3333, 0.5, 0.1638], ["Ga", 0.5, 0.8333, 0.1638], ["Ga", 0.5, 0.3333, 0.1638], ["Ga", 0.6667, 0.6667, 0.1638], ["Ga", 0.8333, 1.0, 0.1638], ["Ga", 0.6667, 0.1667, 0.1638], ["Ga", 0.8333, 0.5, 0.1638], ["Ga", 0.0, 0.8333, 0.1638], ["Ga", 1.0, 0.3333, 0.1638], ["N", 0.0, 0.5, 0.1772], ["N", 0.1667, 0.8333, 0.1772], ["N", 0.0, 0.0, 0.1772], ["N", 0.1667, 0.3333, 0.1772], ["N", 0.3333, 0.6667, 0.1772], ["N", 0.3333, 0.1667, 0.1772], ["N", 0.5, 0.5, 0.1772], ["N", 0.6667, 0.8333, 0.1772], ["N", 0.5, 0.0, 0.1772], ["N", 0.6667, 0.3333, 0.1772], ["N", 0.8333, 0.6667, 0.1772], ["N", 0.8333, 0.1667, 0.1772], ["Ga", 0.0, 0.5, 0.2184], ["Ga", 0.1667, 0.8333, 0.2184], ["Ga", 0.0, 0.0, 0.2184], ["Ga", 0.1667, 0.3333, 0.2184], ["Ga", 0.3333, 0.6667, 0.2184], ["Ga", 0.3333, 0.1667, 0.2184], ["Ga", 0.5, 0.5, 0.2184], ["Ga", 0.6667, 0.8333, 0.2184], ["Ga", 0.5, 0.0, 0.2184], ["Ga", 0.6667, 0.3333, 0.2184], ["Ga", 0.8333, 0.6667, 0.2184], ["Ga", 0.8333, 0.1667, 0.2184], ["N", 0.1667, 0.6667, 0.2318], ["N", 0.3333, 1.0, 0.2318], ["N", 0.1667, 0.1667, 0.2318], ["N", 0.3333, 0.5, 0.2318], ["N", 0.5, 0.8333, 0.2318], ["N", 0.5, 0.3333, 0.2318], ["N", 0.6667, 0.6667, 0.2318], ["N", 0.8333, 1.0, 0.2318], ["N", 0.6667, 0.1667, 0.2318], ["N", 0.8333, 0.5, 0.2318], ["N", 0.0, 0.8333, 0.2318], ["N", 1.0, 0.3333, 0.2318], ["H", 0.3333, 1.0, 0.2533], ["H", 0.1667, 0.1667, 0.2533], ["H", 0.3333, 0.5, 0.2533], ["H", 0.5, 0.8333, 0.2533], ["H", 0.6667, 0.6667, 0.2533], ["H", 0.6667, 0.1667, 0.2533], ["H", 0.8333, 0.5, 0.2533], ["H", 0.0, 0.8333, 0.2533], ["H", 1.0, 0.3333, 0.2533], ["Pr", 0.7845, 0.0871, 0.8169], ["O", 0.2399, 0.4042, 0.8004], ["O", 0.0008, 0.0265, 0.9591], ["O", 0.528, 0.5091, 0.6291], ["Mg", 0.6946, 0.7521, 0.8119], ["Mg", 0.5035, 0.1892, 0.7127], ["O", 0.764, 0.8828, 0.7796], ["O", 0.4909, 0.9967, 0.9586], ["Pr", 0.7967, 0.8492, 0.8761], ["O", 0.3284, 0.1713, 0.6301], ["O", 0.7971, 0.7077, 0.8383], ["O", 0.9908, 0.7648, 0.7382], ["Pr", 0.6531, 0.0083, 0.6569], ["O", 0.389, 0.1524, 0.7824], ["Mg", 0.4019, 0.436, 0.8239], ["O", 0.8776, 0.3117, 0.8371], ["O", 0.1113, 0.7683, 0.684], ["O", 0.8408, 0.1616, 0.6298], ["O", 0.9981, 0.976, 0.6255], ["Mg", 0.8317, 0.0206, 0.9446], ["O", 0.3148, 0.0296, 0.7182], ["O", 0.9785, 0.5145, 0.9611], ["O", 0.9464, 0.9934, 0.7339], ["O", 0.2924, 0.407, 0.8572], ["Pr", 0.7885, 0.4679, 0.928], ["O", 0.2704, 0.0577, 0.8491], ["O", 0.3223, 0.6523, 0.6262], ["Mg", 0.997, 0.3206, 0.6456], ["O", 0.1188, 0.5556, 0.7867], ["Mg", 0.9181, 0.9677, 0.6925], ["Pr", 0.1904, 0.8367, 0.8716], ["O", 0.1648, 0.749, 0.9171], ["O", 0.1612, 0.8234, 0.6296], ["O", 0.6259, 0.715, 0.9084], ["Pr", 0.3933, 0.6834, 0.7838], ["O", 0.5453, 0.0506, 0.8166], ["Pr", 0.5013, 0.3833, 0.7708], ["Mg", 0.1637, 0.2046, 0.9396], ["O", 0.6527, 0.1562, 0.6975], ["O", 0.329, 0.6726, 0.9624], ["O", 0.8372, 0.6527, 0.6262], ["O", 0.7154, 0.9265, 0.6975], ["O", 0.1089, 0.1073, 0.6784], ["Pr", 0.0807, 0.8677, 0.941], ["Mg", 0.826, 0.4891, 0.6449], ["Mg", 0.636, 0.4802, 0.7066], ["O", 0.4919, 0.8908, 0.7545], ["O", 0.5382, 0.3664, 0.8239], ["Mg", 0.8278, 0.7899, 0.7485], ["O", 0.9401, 0.4539, 0.8947], ["O", 0.0426, 0.6474, 0.8397], ["O", 0.0398, 0.9255, 0.8969], ["O", 0.1736, 0.3353, 0.6299], ["O", 0.275, 0.2895, 0.7445], ["O", 0.3336, 0.2588, 0.9116], ["Mg", 0.1433, 0.7263, 0.8041], ["Pr", 0.1194, 0.5041, 0.9269], ["Pr", 0.1862, 0.6255, 0.6629], ["Pr", 0.3101, 0.9793, 0.6633], ["Mg", 0.4334, 0.9994, 0.7808], ["O", 0.4119, 0.8788, 0.8799], ["Pr", 0.7415, 0.0145, 0.7427], ["O", 0.0514, 0.2449, 0.9086], ["O", 0.8485, 0.6913, 0.9581], ["Pr", 0.1209, 0.4768, 0.8354], ["O", 0.2302, 0.8689, 0.7752], ["O", 0.9924, 0.4858, 0.6303], ["Pr", 0.4964, 0.7142, 0.7086], ["O", 0.3869, 0.8286, 0.6859], ["O", 0.6644, 0.3323, 0.6294], ["Mg", 0.4368, 0.1586, 0.8252], ["Mg", 0.5035, 0.33, 0.6447], ["O", 0.8071, 0.5095, 0.6866], ["Pr", 0.4683, 0.4832, 0.892], ["Mg", 0.1428, 0.1468, 0.6387], ["Mg", 0.9904, 0.8177, 0.644], ["O", 0.5288, 0.519, 0.9611], ["O", 0.6248, 0.3063, 0.9619], ["Mg", 0.4516, 0.2053, 0.9356], ["O", 0.3633, 0.5408, 0.6777], ["O", 0.646, 0.6343, 0.7294], ["Mg", 0.3604, 0.511, 0.6377], ["O", 0.3465, 0.5705, 0.914], ["O", 0.4691, 0.3197, 0.6862], ["Pr", 0.1564, 0.1611, 0.8729], ["O", 0.6299, 0.3507, 0.7361], ["O", 0.316, 0.7375, 0.8235], ["O", 0.1897, 0.3613, 0.9621], ["O", 0.6748, 0.8511, 0.9621], ["Pr", 0.7929, 0.5029, 0.8485], ["O", 0.0361, 0.3828, 0.6857], ["O", 0.7052, 0.5289, 0.8892], ["Pr", 0.253, 0.3174, 0.6974], ["Mg", 0.6626, 0.157, 0.9472], ["Pr", 0.8357, 0.3468, 0.7139], ["Mg", 0.9277, 0.7042, 0.6995], ["Pr", 0.1213, 0.3849, 0.7608], ["O", 0.6559, 0.8296, 0.6294], ["Mg", 0.4813, 0.8835, 0.8432], ["O", 0.2822, 0.1116, 0.9603], ["O", 0.6505, 0.2335, 0.9115], ["Pr", 0.2286, 0.7865, 0.7297], ["Pr", 0.8444, 0.2118, 0.8873], ["Pr", 0.4824, 0.8276, 0.9223], ["O", 0.649, 0.8679, 0.8377], ["Mg", 0.6794, 0.695, 0.9461], ["O", 0.878, 0.2436, 0.755], ["O", 0.5265, 0.5882, 0.7971], ["O", 0.7329, 0.9972, 0.9092], ["O", 0.925, 0.086, 0.8536], ["Mg", 0.7053, 0.6988, 0.6439], ["O", 0.8532, 0.788, 0.6744], ["O", 0.4772, 0.0009, 0.6303], ["Mg", 0.3643, 0.5239, 0.9528], ["O", 0.2878, 0.5977, 0.737], ["O", 0.8313, 0.1781, 0.9618], ["Pr", 0.1716, 0.0349, 0.7534]]}, "definitions": "The barrier for holes is the channel's valence edge less the insulator's, and that for electrons is the insulator's conduction edge less the channel's. By our own rule, the glass's valence edge passes over one filled level for every 20 anions, which in oxides usually puts it 0.2 to 0.7 eV under the highest, and with nitrogen can put it further. Its conduction edge passes over up to as many empty levels that are spread over fewer than ten atoms.", "run_times": ["r²SCAN and HSE06 on the channel's crystal in our DFT code (4 atoms): 11 s on 16 vCPUs (Intel Xeon).", "melt, quench and vibrations of the glass with PET-MAD, 6 runs (108 atoms): 841 to 1,004 s each on 4 vCPUs (Intel Xeon).", "r²SCAN relaxation of the glass in our DFT code, 6 runs (108 atoms): 137 to 1,464 s each on 16 vCPUs (AMD EPYC, Intel Xeon).", "levels of the glass in our DFT code, once with HSE06 and twice with dielectric-dependent PBE0, 6 runs (108 atoms): 282 to 1,010 s each on 16 vCPUs (AMD EPYC, Intel Xeon).", "melt and quench of the insulator on the channel with PET-MAD, 10 runs (285 atoms): 1,352 to 2,229 s each on 16 vCPUs (AMD EPYC).", "r²SCAN relaxation of the stack in our DFT code, 10 runs (375 atoms): 516 to 1,928 s each on 16 vCPUs (AMD EPYC, Intel Xeon)."]}